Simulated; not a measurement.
{"formula": "TlDySe2", "space_group": "R-3m", "property": "band gap", "method": {"name": "HSE06, without phonons or spin–orbit coupling, but for the values that name the coupling", "program": "our DFT code", "known_error": "In our tests on six semiconductors with 4f electrons in the core, HSE06's gap was narrower than the measured one, mostly an edge of absorption, by 0.35 eV on average and by up to 0.6."}, "notes": ["HSE06's band edges were sought on its k-mesh, at points where the ground state's bands lie at or near their edges, and where its own levels pointed to a narrower gap. So a place that symmetry doesn't fix is usually taken from those bands, and is only rough.", "Real 4f levels can lie within the gap, and absorb light below it.", "Coordinates of k are in the reciprocal axes of the conventional cell.", "The remaining notes are on the crystal's structure and ground state.", "Dy is calculated as trivalent, with its 4f electrons held in the core, so their moment and levels are left out. Its PAW file is pslibrary's, regenerated with an added f projector that was set by agreement with VASP.", "The ground state's values with spin–orbit coupling are our DFT code's without it, plus the changes that VASP finds in r²SCAN, since our DFT code can't add it with our PAW files that hold 4f electrons in the core."], "values": {"band_gap_eV": 1.7, "gap_type": "indirect", "valence_top_at": "zone-boundary point k = (0, 0, 1.5)", "conduction_bottom_at": "near k = (0, 0.43, 1.08)", "least_direct_gap_eV": 2.53, "least_direct_gap_at": "zone-boundary point k = (0, 0, 1.5)", "band_gap_with_spin_orbit_eV": 1.61, "least_direct_gap_with_spin_orbit_eV": 2.36}, "structure": {"cell": {"a": 4.127, "c": 23.085}, "sites": [["Tl", "3a", 0, 0, 0], ["Dy", "3b", 0, 0, 0.5], ["Se", "6c", 0, 0, 0.2353]], "relaxed_in": "r²SCAN+rVV10", "starting_structure": "a calculated one from the Materials Project"}, "ground_state": {"method": "r²SCAN+rVV10", "program": "our DFT code", "energy_above_hull_meV_per_atom": 0, "band_gap_eV": 1.43, "band_gap_with_spin_orbit_eV": 1.34, "magnetic_order_without_4f_moments": "none"}, "notes_on_the_results": {"notes": ["The gap with spin–orbit coupling is HSE06's, less the 0.09 eV that the coupling takes from the gap in VASP's r²SCAN on this structure. That is only an estimate. The least direct gap with it is estimated in the same way. The coupling can't be added in our DFT code, since our PAW files with 4f electrons in the core are only scalar-relativistic."]}, "run_times": {"this_property": ["Our DFT code, HSE06 single point with band energies (4 atoms, 196 k-points, bands at 4 k-points): 66 s on 16 vCPUs (AMD EPYC)."]}}